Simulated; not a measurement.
{"formula": "C5H6AgClN4O6", "space_group": "P-1", "property": "spin–orbit splittings at the band edges", "method": {"name": "r²SCAN with spin–orbit coupling", "program": "dft", "known_error": "In our tests on 11 semiconductors with no atom heavier than tellurium, r²SCAN's split-off energies were typically 5% under the measured ones (in Carrier and Wei, arXiv:cond-mat/0403409), while its gaps are usually too narrow, and its spin splittings have had only one test against measurement (Sakano et al., arXiv:1205.3005)."}, "notes": ["The bands, and so the gap, were made self-consistent with spin–orbit coupling, with no atom moved.", "The crystal has an inversion, which with time reversal keeps every level twofold, so no band's spins are split.", "Coordinates of k are in the reciprocal axes of the conventional cell.", "The remaining notes are on the crystal's structure and ground state.", "r²SCAN+rVV10 puts Cu's and Ag's filled d levels too high, so such a compound's gap is typically 0.6 to 1.1 eV too narrow, and can close."], "caution": "The crystal's structure or ground state is in some doubt; see the notes after the results.", "values": {"r²SCAN_gap_without_the_coupling_eV": 2.8, "r²SCAN_gap_with_the_coupling_eV": 2.78, "valence_top_at": "Γ", "conduction_bottom_at": "near k = (0.46, 0.25, 0.25)", "valence_spin_splitting_meV": 0, "valence_spin_splitting_coefficient_α_eV_Å": 0, "conduction_spin_splitting_meV": 0, "conduction_spin_splitting_coefficient_α_eV_Å": 0}, "structure": {"cell": {"a": 5.426, "b": 8.647, "c": 11.098, "alpha": 73.46, "beta": 82.61, "gamma": 73.62}, "sites": [["Ag", "2i", 0.2051, 0.0423, 0.407], ["C", "2i", 0.0355, 0.2362, 0.6076], ["C", "2i", 0.071, 0.5934, 0.249], ["C", "2i", 0.2567, 0.6731, 0.1954], ["C", "2i", 0.2868, 0.8028, 0.2426], ["C", "2i", 0.3372, 0.3324, 0.5], ["O", "2i", 0.159, 0.9118, 0.8906], ["O", "2i", 0.0845, 0.7123, 0.801], ["O", "2i", 0.2536, 0.2189, 0.9725], ["O", "2i", 0.3674, 0.8761, 0.6944], ["O", "2i", 0.5107, 0.3329, 0.1169], ["O", "2i", 0.4528, 0.8894, 0.1942], ["N", "2i", 0.0754, 0.3578, 0.6532], ["N", "2i", 0.144, 0.8446, 0.3419], ["N", "2i", 0.2011, 0.219, 0.5095], ["N", "2i", 0.269, 0.4209, 0.5837], ["H", "2i", 0.0294, 0.4948, 0.2198], ["H", "2i", 0.1274, 0.1582, 0.0151], ["H", "2i", 0.3229, 0.2484, 0.0371], ["H", "2i", 0.3776, 0.638, 0.1172], ["H", "2i", 0.4337, 0.1495, 0.8795], ["H", "2i", 0.4906, 0.3504, 0.4295], ["Cl", "2i", 0.2752, 0.7919, 0.817]], "relaxed_in": "r²SCAN+rVV10", "starting_structure": "a measured one from the Crystallography Open Database"}, "ground_state": {"method": "r²SCAN+rVV10", "program": "dft", "energy_above_hull_meV_per_atom": 538, "magnetic_order": "none"}, "notes_on_the_results": {"notes": ["Without the coupling, neither edge is a threefold level that lies clear of the other bands, so no split-off energy is given.", "The remaining notes are on the crystal's structure and ground state.", "The crystal's relaxation moved far from the starting structure.", "Its volume ends 6% smaller than in the measured structure from which it began. The calculation leaves out thermal and zero-point expansion."]}, "run_times": {"this_property": ["r²SCAN single point, 2 runs (46 atoms): 7 s (24 k-points) and 16 s (105 k-points) on 16 vCPUs (AMD EPYC).", "r²SCAN single point with band energies, 2 runs (46 atoms, 24 k-points): 16 s (bands at 60 k-points) and 30 s (bands at 110 k-points) on 16 vCPUs (AMD EPYC).", "r²SCAN+SOC single point with band energies (46 atoms, 24 k-points, with a search for the band edges over many further k-points): 36 s on 16 vCPUs (AMD EPYC).", "Together these used 28 vCPU-minutes."]}}